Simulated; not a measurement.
{"material": "amorphous Si₆₂Zr₂₃B₁₅ oxide", "nominal_atomic_percent": {"B": 5.13, "O": 65.81, "Si": 21.2, "Zr": 7.86}, "how_its_cells_were_made": "The learned potential PET-MAD-S 1.6 cooled 6 melts of about 100 atoms (starting temperature 4200 to 4500 K) at 110 to 120 K/ps, with its pressure corrected to DFT's, to 45% of their starting temperature, and then to 300 K in a few ps. VASP, in r²SCAN+rVV10 without spin, then relaxed each glass's atoms and volume at 0 K. Springs kept the hot anions from pairing. So fast a quench leaves more disorder than a real glass has, and the composition may really crystallise or unmix.", "cell": "Number 4 of 6. One cell's values scatter about the glass's.", "atoms_in_the_cell": {"B": 4, "O": 64, "Si": 21, "Zr": 8}, "structure": {"method": "A learned potential's quench, last relaxed in r²SCAN+rVV10 by our DFT code.", "cubic_cell_side_angstrom": 11.0, "positions_angstrom": {"B": [[5.77, 1.23, 6.48], [6.39, 8.39, 5.08], [9.6, 9.0, 5.63], [6.12, 3.62, 6.86]], "O": [[8.61, 2.09, 9.96], [6.34, 3.35, 10.38], [9.39, 2.05, 2.44], [0.81, 2.64, 1.57], [2.51, 7.96, 0.68], [4.78, 0.43, 3.09], [4.83, 0.3, 6.3], [2.11, 4.68, 0.54], [3.67, 8.94, 7.17], [6.77, 9.56, 2.26], [8.83, 9.95, 6.17], [3.82, 6.33, 7.42], [2.34, 0.25, 1.73], [0.68, 6.42, 7.29], [4.98, 7.68, 0.29], [9.31, 4.55, 8.19], [2.78, 6.63, 2.75], [5.67, 4.6, 7.69], [1.41, 9.77, 9.36], [0.75, 2.52, 7.56], [5.76, 9.55, 4.66], [0.21, 3.46, 10.15], [0.85, 10.63, 6.02], [0.4, 0.35, 3.83], [2.85, 0.99, 8.25], [5.81, 7.66, 6.09], [8.33, 3.88, 0.97], [7.52, 10.38, 8.33], [9.49, 4.82, 5.34], [7.27, 3.82, 6.2], [10.13, 9.21, 4.35], [7.84, 3.74, 3.61], [0.31, 0.36, 10.85], [8.96, 7.42, 1.52], [9.7, 9.67, 9.32], [4.0, 10.11, 10.69], [4.35, 5.12, 9.8], [7.56, 8.03, 4.44], [6.73, 6.06, 10.31], [7.26, 1.45, 1.11], [7.12, 1.0, 6.42], [3.97, 9.25, 2.24], [10.03, 7.83, 6.24], [9.3, 2.25, 5.24], [1.46, 8.39, 5.35], [10.23, 6.65, 10.17], [0.54, 6.14, 4.6], [8.32, 7.72, 8.26], [9.26, 10.66, 1.98], [9.58, 1.09, 7.51], [0.45, 6.74, 1.62], [5.19, 4.95, 1.18], [1.16, 9.0, 2.9], [7.3, 8.72, 10.38], [10.21, 4.59, 2.84], [2.68, 10.37, 4.31], [2.44, 1.77, 5.94], [10.86, 8.87, 0.43], [5.35, 2.51, 6.74], [0.68, 3.4, 4.7], [3.08, 3.77, 7.87], [2.51, 2.25, 10.61], [5.48, 7.83, 8.72], [7.34, 0.58, 3.61]], "Si": [[3.36, 10.65, 2.84], [8.43, 3.6, 5.14], [0.56, 7.17, 5.86], [1.4, 3.27, 0.2], [10.82, 4.71, 4.37], [8.22, 0.88, 2.28], [10.32, 7.33, 0.62], [3.91, 8.87, 0.67], [8.96, 3.67, 2.44], [7.65, 2.66, 0.08], [1.66, 7.66, 2.18], [5.75, 4.81, 10.67], [6.18, 7.58, 10.13], [6.09, 10.51, 3.4], [4.7, 7.72, 7.3], [8.2, 9.11, 9.06], [2.38, 2.38, 7.43], [0.03, 9.86, 10.17], [8.3, 0.16, 7.13], [0.93, 9.77, 4.46], [4.16, 4.94, 8.15]], "Zr": [[8.54, 8.8, 2.83], [9.86, 6.42, 8.22], [0.27, 0.82, 1.9], [2.49, 0.33, 10.18], [3.48, 5.89, 1.05], [0.19, 1.64, 5.63], [10.0, 2.82, 8.74], [2.99, 10.64, 6.43]]}}, "density": {"method": "The volume that VASP's r²SCAN+rVV10 gave after the learned potential's quench.", "known_error": "It was 4% from the measured density (root mean square) in 45 oxide glasses and dense films.", "g_per_cm3": 2.98}, "thermal_conductivity": {"method": "Calculated by the harmonic theory of Allen and Feldman, in r²SCAN+rVV10 without spin, by our plane-wave PAW DFT code. That relaxed the cell's atoms again at its volume, to 0.003 eV/Å, and found its force constants by perturbation theory, at 500 eV and Γ. They were interpolated to 4×4×4 wavevectors, with the long-ranged forces of the Born charges. A mode's diffusivity sums its couplings to the others by the heat flux, and we gave that sum's delta function a Gaussian's standard deviation of 1.5 meV, which is four spacings of the lower half of the modes. The modes have Bose–Einstein statistics, and the structure is frozen at every temperature. Anharmonicity, the long free paths of sound waves, any electrons' heat and a film's interfaces are left out.", "known_error": "It usually reads low, and it failed its check on films. For about 55 bulk oxide glasses at room temperature, it gave a median 0.8 of the measured value, and 0.65 to 1.1 for eight in ten. About a quarter of those were measured as diffusivities, which we multiplied by our own heat capacities. For 19 oxide and nitride films the median was 0.8 too, but that range was 0.5 to 1.6, and it predicted the changes between one laboratory's films no better than assuming none. In–Zn and In–Ga–Zn oxides read 0.45 to 0.75, and no oxide of Hf or Zr could be checked. Other temperatures are nearly unchecked, and the cold values can be much lower still, as Si₃N₄'s was at 100 K.", "at_300_k_w_per_m_k": 0.666, "along_x_y_and_z_at_300_k_w_per_m_k": [0.648, 0.725, 0.627], "by_temperature_w_per_m_k": {"100 K": 0.341, "150 K": 0.464, "200 K": 0.551, "250 K": 0.616, "300 K": 0.666, "400 K": 0.738, "500 K": 0.784, "600 K": 0.814}}, "dielectric_response": {"method": "Perturbation theory in r²SCAN+rVV10 by our DFT code, on a shifted 2×2×2 mesh, with the ions' part from the harmonic modes at Γ. One soft mode can dominate that part in a cell.", "known_error": "These weren't themselves checked against measurements. In 356 oxide cells both constants were a median 2% above those of a method in VASP, whose static constant erred by about 25% against measured oxides. That one was 1.6 to 1.8 times too high for five of nine films with much La or Zr, and only 0.4 to 0.6 of the four highest measured constants, those of Nb₂O₅, SrTa₂O₆, LaLuO₃ and a bismuth borate.", "electronic_dielectric_constant": 2.68, "static_dielectric_constant": 6.39, "mean_born_charges_e": {"B": 2.46, "O": -1.8, "Si": 3.34, "Zr": 4.41}}, "run_times": ["r²SCAN+rVV10 relaxation, perturbation theory with a field and Allen–Feldman sums in our DFT code (97 atoms): 383 s on 16 vCPUs (AMD EPYC)."]}